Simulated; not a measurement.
{"formula": "RbNaAgAs", "space_group": "P2_1/m", "property": "spin–orbit splittings at the band edges", "method": {"name": "r²SCAN with spin–orbit coupling", "program": "dft", "known_error": "In our tests on 11 semiconductors with no atom heavier than tellurium, r²SCAN's split-off energies were typically 5% under the measured ones (in Carrier and Wei, arXiv:cond-mat/0403409), while its gaps are usually too narrow, and its spin splittings have had only one test against measurement (Sakano et al., arXiv:1205.3005)."}, "notes": ["The bands, and so the gap, were made self-consistent with spin–orbit coupling, with no atom moved.", "The crystal has an inversion, which with time reversal keeps every level twofold, so no band's spins are split.", "Coordinates of k are in the reciprocal axes of the conventional cell."], "caution": "The crystal's structure or ground state is in some doubt; see the notes after the results.", "structure": {"cell": {"a": 5.873, "b": 5.689, "c": 6.765, "beta": 104.33}, "sites": [["Rb", "2e", 0.4402, 0.25, 0.8142], ["Na", "2e", 0.8167, 0.25, 0.5065], ["Ag", "2a", 0, 0, 0], ["As", "2e", 0.2224, 0.25, 0.2966]], "relaxed_in": "r²SCAN+rVV10", "starting_structure": "a calculated one from the Open Quantum Materials Database"}, "values": {"r²SCAN_gap_without_the_coupling_eV": 1.11, "r²SCAN_gap_with_the_coupling_eV": 1.06, "valence_top_at": "zone-boundary point k = (0, 0, 0.5)", "conduction_bottom_at": "Γ", "valence_spin_splitting_meV": 0, "valence_spin_splitting_coefficient_α_eV_Å": 0, "conduction_spin_splitting_meV": 0, "conduction_spin_splitting_coefficient_α_eV_Å": 0}, "ground_state": {"method": "r²SCAN+rVV10", "program": "dft", "energy_above_hull_meV_per_atom": 26, "magnetic_order": "none"}, "notes_on_the_results": {"notes": ["Without the coupling, neither edge is a threefold level that lies clear of the other bands, so no split-off energy is given.", "The remaining notes are on the crystal's structure and ground state.", "At its size, the gap in r²SCAN+rVV10 is typically 20 to 40% too narrow, by our tests, and can be under half the real one."]}, "run_times": {"this_property": ["r²SCAN single point, 2 runs (8 atoms): 10 s (40 k-points) and 29 s (200 k-points) on 4 vCPUs (Intel Xeon).", "r²SCAN single point with band energies, 4 runs (8 atoms, 40 k-points): from 8 s (bands at 10 k-points) to 21 s (bands at 114 k-points) on 4 vCPUs (Intel Xeon), summing to 60 s.", "r²SCAN+SOC single point with band energies (8 atoms, 40 k-points, with a search for the band edges over many further k-points): 12 s on 16 vCPUs (Intel Xeon).", "Together these used 9.8 vCPU-minutes."]}}